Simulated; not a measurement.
{"formula": "Ni3ZnAl2", "space_group": "P4/mmm", "property": "relaxed structure and formation energy", "method": {"name": "r²SCAN", "program": "dft", "known_error": "On alloys and other crystals with few anions or none in our tests, it missed measured formation enthalpies by 0.05 eV per atom and volumes by 1.5% on average. Its competing phases and elements may have used any of our builds. Put on one zero, their energies agreed within 0.13 meV per atom in nine of ten, but about one magnetic run in fifty ended in another state."}, "notes": ["A learned potential took the relaxation's first steps, and DFT finished it. No distortion of lower symmetry was looked for, except any that an order of spins or orbitals brings, so the crystal may be unstable against one.", "The hull is built from a list of measured and predicted phases of these elements, in the same method. Most of those were relaxed by a learned potential and then loosely by DFT, which in a few left the potential's cell as it was.", "In our tests the cohesive energies of 22 transition metals missed by 0.4 eV per atom on average, and a compound carries its elements' errors in proportion.", "The states at the Fermi level are averaged over about 0.1 eV.", "A label such as Ni1 counts that element's sites, in the structure's order.", "The formation energy is relative to ferromagnetic fcc Ni, hcp Zn and fcc Al.", "Our list of phases has no other structure of this formula, so none was compared."], "structure": {"cell": {"a": 2.859, "c": 8.575}, "sites": [["Ni", "1a", 0, 0, 0], ["Ni", "2g", 0, 0, 0.3295], ["Zn", "1d", 0.5, 0.5, 0.5], ["Al", "2h", 0.5, 0.5, 0.1677]], "relaxed_in": "r²SCAN", "before_relaxation": {"source": "a calculated one from the Alexandria database", "space_group": "P4/mmm", "cell": {"a": 2.899, "c": 8.638}, "sites": [["Ni", "1a", 0, 0, 0], ["Ni", "2g", 0, 0, 0.3272], ["Zn", "1d", 0.5, 0.5, 0.5], ["Al", "2h", 0.5, 0.5, 0.1666]]}}, "values": {"formation_energy_eV_per_atom": -0.537, "energy_above_hull_meV_per_atom": 0, "cohesive_energy_eV_per_atom": 4.31, "band_gap_eV": 0.0, "states_at_fermi_level_per_eV_per_atom": 0.45, "unenhanced_sommerfeld_coefficient_mJ_per_K2_per_mol_of_atoms": 1.06, "density_g_per_cm3": 7.0, "volume_Å3_per_atom": 11.68, "magnetic_order": "none", "dimensions_of_bonding": 3, "is_polar": false, "nearest_neighbours_Å": {"Ni–Al": 2.45, "Ni–Zn": 2.5}, "neighbours": {"Ni1": "8 Al at 2.48 Å and 6 Ni (2 at 2.83 and 4 at 2.86 Å)", "Ni2": "4 Al at 2.45 Å, 4 Zn at 2.50 Å and 6 Ni (1 at 2.83, 4 at 2.86 and 1 at 2.92 Å)", "Zn": "8 Ni at 2.50 Å, 2 Al at 2.85 Å and 4 Zn at 2.86 Å", "Al": "8 Ni (4 at 2.45 and 4 at 2.48 Å), 1 Zn at 2.85 Å and 5 Al (4 at 2.86 and 1 at 2.88 Å)"}, "lowest_mixture_of_other_formulas": [{"formula": "Ni2ZnAl", "space_group": "P4/mmm", "share_of_atoms": 0.667, "formation_energy_eV_per_atom": -0.467, "structure_is_from": "Alexandria"}, {"formula": "NiAl", "space_group": "Pm-3m", "share_of_atoms": 0.333, "formation_energy_eV_per_atom": -0.676, "structure_is_from": "the Materials Project"}], "energy_above_that_mixture_meV_per_atom": 0}, "notes_on_the_results": {"notes": ["The relaxed crystal is itself among the listed phases, one from Alexandria.", "No lower state came from starting with parallel or opposed spins."]}, "run_times": {"relaxation_and_ground_state": ["The learned potential PET-OMat, first guess at the structure, which DFT may not use (6 atoms): 8 s on 4 vCPUs (AMD EPYC).", "r²SCAN single point, 14 runs: from 5 s (6 atoms, 432 k-points, light settings) to 13 s (12 atoms, 242 k-points, spin-polarised, light settings) on 4 vCPUs (AMD EPYC), summing to 1.8 min.", "r²SCAN relaxation (6 atoms, 486 k-points, 6 steps): 9 s on 4 vCPUs (AMD EPYC).", "r²SCAN relaxation (6 atoms, 1,152 k-points, 6 steps): 8 s on 16 vCPUs (AMD EPYC).", "r²SCAN single point with band energies (6 atoms, 588 k-points, bands at 288 k-points): 10 s on 4 vCPUs (AMD EPYC).", "Together these used 11 vCPU-minutes."]}}